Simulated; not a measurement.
{"formula": "K5Pa3Se8", "space_group": "R-3m", "property": "magnetic ground state among collinear orders", "method": {"name": "r²SCAN+rVV10", "program": "dft", "known_error": "On compounds of Ce, Yb and the actinides in our tests, it told rightly whether a magnet has a net moment or is an antiferromagnet in 29 of 41, and gave moments to 30 of 43 that have no magnetic order. Its competing phases and elements may have used any of our builds. Put on one zero, their energies agreed within 0.13 meV per atom in nine of ten, but about one magnetic run in fifty ended in another state."}, "notes": ["The moments are spins alone, and a site's is that within a sphere whose radius is about 0.4 of its atom's shortest bond.", "The values with spin–orbit coupling rest on a further run, with no atom moved and the spins started along c. All the others leave it out.", "Few compounds of Pa have been made, so a missing competing phase is likelier than usual.", "A partly filled 5f shell has several states in r²SCAN, and a calculation can end in one that is up to 0.1 eV per atom above the lowest, with another gap and another ranking of the magnetic orders.", "The moments on protactinium are the spins alone, without the orbital moment, which opposes the spin and is usually as large or larger. The real moments on protactinium, and their order, may be quite different, or they may vanish.", "r²SCAN puts the filled 5f levels of protactinium too high and the empty ones too low, so the real gap may be much wider than r²SCAN's."], "caution": "Some of these results are doubtful; see the notes after them.", "structure": {"cell": {"a": 8.67, "c": 22.599}, "sites": [["K", "3a", 0, 0, 0], ["K", "3b", 0, 0, 0.5], ["K", "9d", 0.5, 0, 0.5], ["Pa", "9e", 0.5, 0, 0], ["Se", "6c", 0, 0, 0.2626], ["Se", "18h", 0.1545, 0.8455, 0.5961]], "relaxed_in": "r²SCAN+rVV10", "starting_structure": "a calculated one from the Alexandria database"}, "values": {"magnetic_order": "antiferromagnetic", "net_moment_μB_per_formula_unit": 0.0, "site_moments_μB": {"Pa": [1.25, -1.25, 1.12, -1.12]}, "with_spin_orbit": {"sizes_of_spin_moments_μB": {"Pa": {"from": 1.02, "to": 1.13}}}, "without_it_on_the_same_k_points": {"sizes_of_spin_moments_μB": {"Pa": {"from": 1.12, "to": 1.25}}}}, "ground_state": {"method": "r²SCAN+rVV10", "program": "dft", "energy_above_hull_meV_per_atom": 44}, "notes_on_the_results": {"notes": ["By their coarse meshes of k-points, the list's energies can be several meV off.", "Spins are opposed in 2/3 of the Pa–Pa pairs at 4.34 Å. The spins form (110) layers 2.2 Å apart, two up and two down.", "This is the lowest state found from five collinear starts. The list's distances and energies, per Pa, are from rougher runs with fewer k-points, on the structure relaxed from parallel spins. With the two compared states relaxed and with the full k-points, this state lies 7.9 meV per Pa below parallel spins. The list leaves out the state without moments, which lies at +480. In the list, the states at 0, +1.4 and +42 are metals.", "In its magnetic order, a distortion strains the crystal by up to 0.4% and shifts atoms by up to 0.05 Å, which is averaged out in the structure that is given. Before that averaging, 1/3 of Pa has 6 Se (2 at 2.90, 2 at 2.91 and 2 at 2.98 Å) and 2/3 has 6 Se at 2.87 to 2.97 Å.", "The ground state's band edges weren't searched for again with spin–orbit coupling, so its gap with that may be too wide."]}}